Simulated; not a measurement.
{"formula": "Nb2TeSe8", "space_group": "I422", "property": "electric field gradients and quadrupole couplings", "method": {"name": "r²SCAN+rVV10", "program": "dft", "known_error": "In our tests on 74 crystals, 83 quadrupole couplings of various elements lay typically 10% from the measured ones, and within 25% four times in five, though small ones can be far off."}, "notes": ["The gradients are for atoms at rest. Vzz is the tensor's principal value of largest size. A coupling is the size of eQVzz/h, for the isotope's tabulated quadrupole moment Q (Stone, IAEA, INDC(NDS)-0833, 2021). A site's number counts its element's sites in the structure's order.", "Spin–orbit coupling is left out, which can move the gradients at and beside Te. In our tests it moved some heavy elements' by next to nothing, and Bi's in Bi₂Se₃ by over half."], "caution": "Some of these results are doubtful; see the notes after them.", "values": {"sites": {"Nb1": {"Vzz_1e21_V_per_m2": 0.55, "asymmetry": 0.74, "Vzz_axis": "along c", "isotope": "93Nb", "quadrupole_coupling_size_MHz": 4.29, "highest_NQR_line_MHz": 0.682}, "Nb2": {"Vzz_1e21_V_per_m2": -3.39, "asymmetry": 0.52, "Vzz_axis": "at right angles to c", "isotope": "93Nb", "quadrupole_coupling_size_MHz": 26.2, "highest_NQR_line_MHz": 4.27}, "Te": {"Vzz_1e21_V_per_m2": 54.4, "asymmetry": 0.0}, "Se1": {"Vzz_1e21_V_per_m2": 34.2, "asymmetry": 0.04}, "Se2": {"Vzz_1e21_V_per_m2": 42.4, "asymmetry": 0.09}}}, "structure": {"cell": {"a": 9.5, "c": 12.805}, "sites": [["Nb", "4c", 0, 0.5, 0], ["Nb", "4d", 0, 0.5, 0.25], ["Te", "4e", 0, 0, 0.1062], ["Se", "16k", 0.0463, 0.2824, 0.369], ["Se", "16k", 0.1214, 0.3101, 0.8811]], "relaxed_in": "r²SCAN+rVV10", "starting_structure": "a guess, made by putting other elements into another crystal's structure, and relaxing or resizing it with learned potentials"}, "ground_state": {"method": "r²SCAN+rVV10", "program": "dft", "energy_above_hull_meV_per_atom": 3, "magnetic_order": "none"}, "notes_on_the_results": {"notes": ["By Löwdin's projections, Nb1's d orbitals hold 4.09 electrons, and dxy + dx²−y² − (dxz + dyz)/2 − dz² is −0.04, with z along the axis of Vzz; Nb2's d orbitals hold 4.09 electrons, and dxy + dx²−y² − (dxz + dyz)/2 − dz² is −0.02, with z along the axis of Vzz. These counts move charge from anions to cations, so they compare only between sites with like neighbours, and to about 0.03 electron. A positive imbalance makes Vzz more positive, but uneven p orbitals, which aren't counted, often outweigh it.", "At Te, Se1 and Se2, a coarser mesh of k-points may change the gradient by up to a quarter, or by 0.04 × 10²¹ V/m² where it is small.", "The remaining notes are on the crystal's structure and ground state.", "The ground state's bands, in r²SCAN+rVV10, touch or overlap only slightly, and that functional can close a real gap.", "Spin–orbit coupling takes the ground state's density of states at the Fermi level from 0.11 to 0.14 per eV per atom."]}, "run_times": {"this_property": ["r²SCAN+rVV10 single point with electric field gradients, 2 runs (22 atoms): 38 s (192 k-points) and 48 s (7×7×7 k-mesh) on 16 vCPUs (AMD EPYC).", "r²SCAN+rVV10 single point (22 atoms, 192 k-points): 56 s on 16 vCPUs (AMD EPYC).", "Together these used 38 vCPU-minutes."]}}